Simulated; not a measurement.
{"material": "amorphous SiO₂/largely crystalline HfO₂ with an oxide layer of 50% P and 50% Zr", "family": "dipole layers between amorphous silica and largely crystalline hafnia", "design": {"dopant": "Zr", "codopant": "P", "share": 50}, "added_cations_1e14_per_cm2": {"P": 3.63, "Zr": 3.63}, "method": "Learned potentials made this structure. NEP89 quenched the two films, and PET-MAD relaxed them, and then, with every mass set to 25 u, melted the middle of the stack at 5000 K, held it at 3200 K for 4.5 ps, cooled it to 1400 K in 9 ps and then to 100 K, and relaxed it. r²SCAN at 500 eV (PAW, Γ point, dipole correction) then relaxed it for up to 12 steps, towards 0.12 eV/Å. Atoms tagged 0 stayed where the potentials put them, and those tagged 2 moved as one body. The undoped stacks' and crystalline oxides' values were calculated beforehand in the DFT code, with the same PAW files. A threshold shift is the vacuum step of a blank, which is the same stack with a layer of HfO₂, less this stack's. In trials with P alone, no chain of bonds joined the silica to the hafnia in 3 of 16 cells. The shift of such a cell is that of two separate faces with the oxide between them, and not of a bonded gate stack.", "check_against_measurements": "This method missed its check: for six elements, differences between mean shifts were 0.32 V off, where 0.25 was allowed and predicting no change gives 0.44. That supports a large change's direction, and not its size. The other quantities are unchecked. No measured shift was compared for P. No measured shift was compared for Zr.", "limits": "There is no silicon channel, gate metal or fixed charge, and the layer was put at the interface by hand. The potentials have no explicit long-range electrostatics. PET-MAD's energies favour large dipoles more than r²SCAN's do, so it probably exaggerates differences between layers. The slab's free faces can set its gap. The melt's height is fixed by an assumed volume for each oxide, which the added thickness mostly repeats.", "note": "This is one small glass. Its step scatters from glass to glass by 0.6 to 1.2 V, depending on the layer, so only the mean of many is a prediction. A state's shares are as the DFT code divides it among the atoms, and another division would give other shares.", "zero_of_the_shifts": "The blank only adds HfO₂ to HfO₂, which should shift nothing, yet its vacuum step lies 0.26 ± 0.05 V from that of the stack with no layer, for an unknown cause. So the zero of these shifts is unsure by about that much, and those from the blank were mostly more negative than the measured ones.", "threshold_shift_of_all_cells_V": {"mean": -0.347, "standard_error": 0.082, "cells": 127, "mean_from_the_stack_with_no_layer": -0.082}, "r2SCAN": {"vacuum_step_hafnia_less_silica_eV": -1.262, "slab_gap_eV": 4.479, "highest_filled_state_shares": {"Si": 0.0, "O": 0.95, "Hf": 0.04, "Zr": 0.0, "P": 0.0}, "lowest_empty_state_shares": {"Si": 0.0, "O": 0.33, "Hf": 0.17, "Zr": 0.49, "P": 0.0}, "threshold_shift_V": -0.579, "largest_force_left_eV_per_angstrom": 0.067, "dopants": {"P": {"effective_coordination_number": 3.99, "oxygen_bond_angstrom": 1.543, "share_of_its_oxygens_on_Si": 0.0, "share_of_its_oxygens_on_Hf": 0.5}, "Zr": {"effective_coordination_number": 5.15, "oxygen_bond_angstrom": 2.087, "share_of_its_oxygens_on_Si": 0.1, "share_of_its_oxygens_on_Hf": 0.52}}, "Si_O_Si_bridges": 47, "oxygens_on_one_Si": 2, "O_O_bonds": 0}, "structure_from_the_learned_potentials": {"cell_angstrom": [10.5, 10.5, 30.0], "elements": "Si O O O O Si Si O O O Si O Si O O Si Si O Si Si O O O O O O O Si O O Si O O O O O O O Si O Si Si O O Si O Si O O O O Si O O O O Si O O O Si O O Si O O Si O O Si Si Si O O O O Hf O O Hf Hf O O O O O Hf O O O O O Hf O O O Hf O O O O O O Hf O O Hf Hf Hf O O O O O Hf O O Hf Hf Hf O O Hf O O Hf O O O O Hf Hf O O Hf O Hf O Hf Hf O Hf Hf O O O O O Zr O O O Zr O O Zr P O P O Zr O O O O P O P O O", "tags": "11111010010010001101010101001101001111001001101010010010000111100101101111211121121112111212112221221111212212122111111222222121212211222212222211111111111111111111111111", "positions_angstrom": [[8.441, 2.52, 13.788], [6.867, 7.955, 12.297], [1.61, 7.937, 11.352], [8.892, 9.62, 12.668], [8.536, 4.104, 13.18], [1.683, 9.349, 5.972], [9.216, 6.781, 9.687], [3.358, 4.165, 8.568], [4.925, 0.256, 5.73], [8.778, 8.085, 10.548], [9.61, 0.079, 6.157], [5.833, 0.377, 8.197], [3.493, 2.598, 11.371], [0.012, 7.313, 8.849], [5.95, 8.423, 5.4], [5.747, 9.278, 8.466], [8.292, 1.975, 10.081], [3.336, 4.238, 11.688], [7.364, 8.308, 6.244], [6.09, 1.36, 12.138], [2.105, 6.207, 7.816], [1.845, 2.441, 11.487], [8.967, 1.576, 5.978], [9.609, 1.654, 13.056], [4.511, 8.769, 7.521], [5.72, 8.848, 10.013], [7.072, 8.589, 7.828], [4.584, 9.181, 5.927], [9.187, 0.723, 10.617], [3.215, 9.491, 10.636], [1.116, 0.447, 8.277], [4.628, 2.035, 12.331], [8.209, 4.13, 6.669], [3.106, 8.949, 5.249], [9.032, 7.0, 13.121], [0.434, 4.42, 12.398], [6.8, 1.803, 10.734], [5.795, 10.283, 12.213], [8.014, 2.541, 6.901], [8.266, 6.064, 8.569], [8.455, 8.155, 12.144], [0.682, 6.831, 7.444], [0.907, 7.991, 6.366], [0.816, 10.356, 12.16], [5.66, 8.785, 11.645], [1.533, 2.036, 8.262], [9.77, 0.364, 12.104], [8.243, 2.182, 8.472], [1.459, 4.93, 10.086], [2.145, 10.183, 7.284], [6.48, 2.259, 6.493], [1.609, 9.574, 10.998], [10.131, 0.107, 7.714], [10.202, 5.732, 6.788], [7.02, 1.872, 13.355], [7.892, 6.78, 6.075], [8.597, 5.654, 7.019], [3.987, 2.076, 7.302], [8.492, 9.428, 5.837], [9.301, 5.708, 10.887], [1.694, 4.099, 11.467], [3.511, 6.642, 9.932], [9.029, 3.253, 10.738], [5.31, 1.259, 6.934], [0.48, 10.253, 5.278], [3.754, 2.036, 9.877], [3.064, 2.584, 8.5], [1.025, 10.236, 9.684], [4.395, 7.849, 12.086], [2.675, 5.5, 9.135], [3.223, 7.843, 10.98], [9.418, 4.4, 11.795], [8.962, 2.814, 18.775], [5.517, 5.288, 19.338], [1.996, 9.368, 22.937], [9.262, 0.285, 18.958], [5.342, 1.596, 17.039], [5.268, 0.346, 18.904], [8.994, 9.368, 22.936], [3.709, 9.475, 19.596], [2.076, 6.725, 20.511], [3.746, 9.041, 24.75], [3.57, 8.025, 20.982], [8.286, 8.335, 19.91], [0.063, 0.168, 21.162], [1.992, 1.395, 22.736], [0.086, 4.103, 19.208], [0.398, 5.417, 20.927], [3.666, 5.506, 21.158], [5.495, 4.116, 22.936], [2.01, 3.537, 19.298], [8.996, 4.119, 22.939], [5.291, 6.715, 20.694], [7.344, 0.783, 17.33], [3.745, 1.348, 24.69], [0.244, 6.601, 24.7], [3.747, 10.48, 23.219], [8.958, 5.382, 19.256], [7.245, 6.599, 24.695], [1.996, 4.119, 22.934], [5.629, 8.444, 19.7], [7.228, 0.243, 20.841], [3.834, 0.352, 21.119], [5.595, 1.645, 20.548], [0.248, 3.79, 24.749], [5.865, 2.822, 18.731], [5.495, 7.895, 24.326], [0.244, 10.482, 23.22], [7.25, 4.294, 19.362], [7.244, 3.79, 24.751], [0.182, 2.681, 20.72], [0.244, 9.043, 24.749], [8.993, 1.396, 22.739], [0.327, 7.935, 20.818], [3.929, 4.03, 18.686], [6.34, 8.666, 17.09], [0.389, 3.513, 17.066], [8.99, 1.533, 20.597], [9.117, 6.768, 20.679], [8.994, 7.896, 24.326], [8.996, 6.647, 22.742], [3.746, 6.599, 24.698], [5.494, 2.644, 24.325], [5.493, 1.394, 22.739], [0.245, 1.349, 24.692], [2.131, 1.877, 20.615], [7.243, 9.041, 24.75], [1.965, 0.308, 19.335], [5.493, 6.642, 22.742], [9.916, 8.514, 17.939], [8.995, 2.644, 24.325], [1.994, 7.896, 24.329], [7.317, 2.844, 20.848], [7.231, 5.762, 21.096], [0.246, 5.234, 23.226], [5.496, 9.366, 22.934], [3.746, 5.233, 23.224], [7.246, 1.348, 24.696], [0.34, 9.474, 19.534], [7.246, 5.231, 23.224], [1.994, 6.647, 22.745], [1.995, 2.644, 24.322], [7.246, 10.482, 23.222], [3.745, 3.79, 24.749], [1.124, 8.254, 16.146], [4.329, 7.786, 15.666], [7.296, 4.731, 17.299], [10.089, 10.315, 16.242], [7.151, 9.607, 18.886], [3.048, 6.007, 18.697], [6.013, 3.127, 15.856], [4.794, 5.064, 16.844], [8.528, 6.268, 14.842], [10.068, 5.271, 15.517], [2.033, 5.348, 15.964], [2.659, 7.131, 17.071], [10.212, 8.784, 16.471], [3.96, 2.821, 20.505], [0.678, 4.944, 16.549], [4.926, 10.362, 15.92], [9.114, 1.518, 17.071], [1.98, 8.235, 18.952], [8.716, 2.467, 15.357], [9.126, 8.008, 15.68], [0.586, 5.81, 17.836], [6.136, 4.618, 16.282], [3.861, 8.905, 17.619], [4.956, 8.925, 16.476], [3.68, 2.5, 17.416], [6.658, 5.495, 15.092]]}, "structure_after_r2SCAN": {"cell_angstrom": [10.5, 10.5, 30.0], "elements": "Si O O O O Si Si O O O Si O Si O O Si Si O Si Si O O O O O O O Si O O Si O O O O O O O Si O Si Si O O Si O Si O O O O Si O O O O Si O O O Si O O Si O O Si O O Si Si Si O O O O Hf O O Hf Hf O O O O O Hf O O O O O Hf O O O Hf O O O O O O Hf O O Hf Hf Hf O O O O O Hf O O Hf Hf Hf O O Hf O O Hf O O O O Hf Hf O O Hf O Hf O Hf Hf O Hf Hf O O O O O Zr O O O Zr O O Zr P O P O Zr O O O O P O P O O", "tags": "11111010010010001101010101001101001111001001101010010010000111100101101111211121121112111212112221221111212212122111111222222121212211222212222211111111111111111111111111", "positions_angstrom": [[8.434, 2.584, 13.766], [6.881, 7.966, 12.284], [1.608, 7.945, 11.365], [8.859, 9.688, 12.647], [8.508, 4.148, 13.139], [1.683, 9.349, 5.972], [9.207, 6.805, 9.684], [3.358, 4.165, 8.568], [4.925, 0.256, 5.73], [8.78, 8.124, 10.531], [9.61, 0.079, 6.157], [5.833, 0.377, 8.197], [3.487, 2.602, 11.374], [0.012, 7.313, 8.849], [5.95, 8.423, 5.4], [5.747, 9.278, 8.466], [8.297, 1.998, 10.079], [3.311, 4.237, 11.689], [7.364, 8.308, 6.244], [6.096, 1.371, 12.138], [2.105, 6.207, 7.816], [1.837, 2.427, 11.47], [8.967, 1.576, 5.978], [9.612, 1.705, 13.057], [4.511, 8.769, 7.521], [5.714, 8.85, 10.012], [7.072, 8.589, 7.828], [4.584, 9.181, 5.927], [9.22, 0.77, 10.609], [3.206, 9.505, 10.648], [1.116, 0.447, 8.277], [4.628, 2.041, 12.326], [8.209, 4.13, 6.669], [3.106, 8.949, 5.249], [9.08, 7.09, 13.12], [0.424, 4.422, 12.378], [6.809, 1.811, 10.735], [5.802, 10.292, 12.213], [8.014, 2.541, 6.901], [8.266, 6.064, 8.569], [8.463, 8.21, 12.128], [0.682, 6.831, 7.444], [0.907, 7.991, 6.366], [0.809, 10.37, 12.162], [5.666, 8.794, 11.645], [1.533, 2.036, 8.262], [9.772, 0.412, 12.106], [8.243, 2.182, 8.472], [1.448, 4.922, 10.069], [2.145, 10.183, 7.284], [6.48, 2.259, 6.493], [1.598, 9.58, 11.004], [10.131, 0.107, 7.714], [10.202, 5.732, 6.788], [7.024, 1.892, 13.353], [7.892, 6.78, 6.075], [8.597, 5.654, 7.019], [3.987, 2.076, 7.302], [8.492, 9.428, 5.837], [9.292, 5.754, 10.9], [1.676, 4.082, 11.447], [3.499, 6.644, 9.947], [9.023, 3.298, 10.704], [5.31, 1.259, 6.934], [0.48, 10.253, 5.278], [3.76, 2.049, 9.878], [3.064, 2.584, 8.5], [1.023, 10.226, 9.679], [4.4, 7.865, 12.086], [2.675, 5.5, 9.135], [3.219, 7.855, 10.991], [9.405, 4.43, 11.777], [8.943, 3.076, 18.751], [5.509, 5.569, 19.305], [1.981, 9.683, 22.918], [9.259, 0.555, 18.941], [5.301, 1.83, 17.031], [5.228, 0.621, 18.895], [8.98, 9.683, 22.917], [3.677, 9.761, 19.588], [2.055, 7.005, 20.498], [3.732, 9.357, 24.731], [3.544, 8.313, 20.956], [8.26, 8.619, 19.927], [0.052, 0.465, 21.139], [1.977, 1.71, 22.717], [0.071, 4.37, 19.173], [0.389, 5.706, 20.894], [3.656, 5.799, 21.138], [5.48, 4.431, 22.917], [1.996, 3.812, 19.278], [8.981, 4.435, 22.92], [5.278, 6.991, 20.673], [7.303, 1.013, 17.353], [3.73, 1.664, 24.671], [0.229, 6.916, 24.682], [3.732, 10.796, 23.2], [8.944, 5.652, 19.235], [7.231, 6.915, 24.676], [1.982, 4.435, 22.915], [5.602, 8.732, 19.703], [7.209, 0.538, 20.81], [3.814, 0.651, 21.101], [5.575, 1.939, 20.529], [0.233, 4.105, 24.73], [5.852, 3.088, 18.699], [5.48, 8.21, 24.307], [0.23, 10.798, 23.201], [7.234, 4.569, 19.32], [7.229, 4.105, 24.732], [0.16, 2.977, 20.697], [0.23, 9.358, 24.73], [8.978, 1.711, 22.72], [0.301, 8.221, 20.814], [3.915, 4.304, 18.643], [6.289, 8.908, 17.102], [0.41, 3.761, 17.057], [8.973, 1.82, 20.577], [9.098, 7.045, 20.659], [8.98, 8.211, 24.308], [8.982, 6.962, 22.723], [3.732, 6.915, 24.679], [5.48, 2.959, 24.306], [5.478, 1.71, 22.72], [0.23, 1.665, 24.673], [2.114, 2.166, 20.594], [7.229, 9.356, 24.731], [1.943, 0.583, 19.325], [5.478, 6.958, 22.723], [9.857, 8.744, 17.949], [8.98, 2.96, 24.306], [1.98, 8.212, 24.311], [7.3, 3.137, 20.822], [7.214, 6.048, 21.075], [0.231, 5.55, 23.208], [5.481, 9.681, 22.915], [3.731, 5.548, 23.206], [7.231, 1.664, 24.678], [0.311, 9.744, 19.524], [7.231, 5.547, 23.205], [1.979, 6.962, 22.726], [1.981, 2.96, 24.303], [7.232, 10.798, 23.204], [3.73, 4.106, 24.731], [1.041, 8.482, 16.126], [4.285, 8.027, 15.671], [7.312, 4.957, 17.231], [9.963, 10.495, 16.203], [7.112, 9.863, 18.888], [3.023, 6.281, 18.676], [6.01, 3.322, 15.826], [4.805, 5.258, 16.82], [8.516, 6.41, 14.841], [10.112, 5.453, 15.444], [2.066, 5.576, 15.963], [2.59, 7.414, 17.07], [10.122, 8.978, 16.468], [3.948, 3.113, 20.479], [0.7, 5.177, 16.511], [4.891, 10.596, 15.906], [9.073, 1.719, 17.077], [1.933, 8.506, 18.93], [8.702, 2.614, 15.335], [9.053, 8.155, 15.7], [0.554, 6.081, 17.767], [6.131, 4.813, 16.235], [3.816, 9.168, 17.615], [4.913, 9.166, 16.476], [3.656, 2.74, 17.412], [6.62, 5.673, 15.024]]}, "run_times": ["melt and quench of 2 cells with the learned potential PET-MAD, 64 runs (170 atoms): 2,089 to 5,265 s each on 4 vCPUs (AMD EPYC, Intel Xeon).", "r²SCAN relaxation, 128 runs (170 atoms): 126 to 1,198 s each on 16 vCPUs (AMD EPYC, Intel Xeon).", "HSE06 single point, 4 runs (170 atoms): 763 to 935 s each on 16 vCPUs (Intel Xeon)."]}